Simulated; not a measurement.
{"formula": "ZnSnO3", "space_group": "R-3", "property": "shifts of the vibrations at Γ with pressure", "method": {"name": "harmonic modes at Γ, from force constants by perturbation theory in r²SCAN, in cells with 2% less and more volume, with the shape and atoms relaxed", "program": "The DFT code, with our own scripts for the modes and their slopes", "known_error": "In our tests on 14 insulators without moments, half of 62 measured slopes, all under 10 cm⁻¹ per GPa, were met within 0.4, and nine in ten within 1.1."}, "notes": ["A Grüneisen parameter is −d ln ν/d ln V, and a slope is that times the frequency over the bulk modulus, both at zero pressure and 0 K.", "In our tests, two codes' Grüneisen parameters differed by up to 0.15 for lines above 170 cm⁻¹, and mostly by up to 0.4 for those from 90 to 150, and none under 90 was compared. For a line near 90 cm⁻¹ that pressure softens fast, they were −5.9 and −4.4.", "Polar modes are taken at their transverse frequencies.", "The values leave out spin–orbit coupling.", "The remaining notes are on the crystal's structure and ground state.", "A real form can lie above another if it is made at high pressure or temperature. DFT can also misrank two forms, as r²SCAN puts rutile above anatase, and hcp Co above bcc.", "The gap of an oxide of Zn, Cd, In or tetravalent Sn in r²SCAN is often half the real one."], "caution": "The crystal's structure or ground state is in some doubt; see the notes after the results.", "structure": {"cell": {"a": 5.3, "c": 14.058}, "sites": [["Zn", "6c", 0, 0, 0.1351], ["Sn", "6c", 0, 0, 0.3503], ["O", "18f", 0.0074, 0.3061, 0.2519]], "relaxed_in": "r²SCAN", "starting_structure": "a calculated one from the Materials Project"}, "values": {"highest_mode_slope_cm-1_per_GPa": 4.9, "highest_mode_gruneisen_parameter": 1.28, "least_gruneisen_parameter_of_modes_from_50_cm-1": 0.44, "modes": [{"frequency_cm-1": 118, "symmetry": "Ag", "allowed_in": "Raman", "gruneisen_parameter": 3.3, "slope_cm-1_per_GPa": 2.3, "kinetic_energy_and_motion": "Zn 68%, Sn 30%"}, {"frequency_cm-1": 168, "symmetry": "Eg", "allowed_in": "Raman", "gruneisen_parameter": 2.2, "slope_cm-1_per_GPa": 2.2, "kinetic_energy_and_motion": "Zn 85%"}, {"frequency_cm-1": 168, "symmetry": "Au", "allowed_in": "infrared", "gruneisen_parameter": 3.5, "slope_cm-1_per_GPa": 3.6, "kinetic_energy_and_motion": "Zn 63%, O 30%; stretches Zn–O"}, {"frequency_cm-1": 171, "symmetry": "Ag", "allowed_in": "Raman", "gruneisen_parameter": 1.11, "slope_cm-1_per_GPa": 1.1, "kinetic_energy_and_motion": "Sn 66%, Zn 32%"}, {"frequency_cm-1": 174, "symmetry": "Eu", "allowed_in": "infrared", "gruneisen_parameter": 2.09, "slope_cm-1_per_GPa": 2.2, "kinetic_energy_and_motion": "Zn 68%, Sn 28%"}, {"frequency_cm-1": 237, "symmetry": "Eg", "allowed_in": "Raman", "gruneisen_parameter": 0.78, "slope_cm-1_per_GPa": 1.1, "kinetic_energy_and_motion": "Sn 51%, O 47%"}, {"frequency_cm-1": 292, "symmetry": "Eg", "allowed_in": "Raman", "gruneisen_parameter": 0.78, "slope_cm-1_per_GPa": 1.4, "kinetic_energy_and_motion": "O 47%, Sn 40%"}, {"frequency_cm-1": 306, "symmetry": "Eu", "allowed_in": "infrared", "gruneisen_parameter": 1.11, "slope_cm-1_per_GPa": 2.0, "kinetic_energy_and_motion": "O 89%; stretches Zn–O"}, {"frequency_cm-1": 331, "symmetry": "Au", "allowed_in": "infrared", "gruneisen_parameter": 0.44, "slope_cm-1_per_GPa": 0.9, "kinetic_energy_and_motion": "O 59%, Sn 33%"}, {"frequency_cm-1": 389, "symmetry": "Ag", "allowed_in": "Raman", "gruneisen_parameter": 0.9, "slope_cm-1_per_GPa": 2.1, "kinetic_energy_and_motion": "O 100%; stretches Zn–O"}, {"frequency_cm-1": 426, "symmetry": "Eg", "allowed_in": "Raman", "gruneisen_parameter": 1.28, "slope_cm-1_per_GPa": 3.3, "kinetic_energy_and_motion": "O 98%; stretches Sn–O"}, {"frequency_cm-1": 457, "symmetry": "Eu", "allowed_in": "infrared", "gruneisen_parameter": 1.57, "slope_cm-1_per_GPa": 4.3, "kinetic_energy_and_motion": "O 90%; stretches Sn–O and Zn–O"}, {"frequency_cm-1": 499, "symmetry": "Au", "allowed_in": "infrared", "gruneisen_parameter": 1.47, "slope_cm-1_per_GPa": 4.4, "kinetic_energy_and_motion": "O 91%; stretches Sn–O and Zn–O"}, {"frequency_cm-1": 519, "symmetry": "Eu", "allowed_in": "infrared", "gruneisen_parameter": 1.35, "slope_cm-1_per_GPa": 4.2, "kinetic_energy_and_motion": "O 96%; stretches Sn–O"}, {"frequency_cm-1": 542, "symmetry": "Ag", "allowed_in": "Raman", "gruneisen_parameter": 1.13, "slope_cm-1_per_GPa": 3.7, "kinetic_energy_and_motion": "O 96%; stretches Sn–O"}, {"frequency_cm-1": 595, "symmetry": "Au", "allowed_in": "infrared", "gruneisen_parameter": 1.12, "slope_cm-1_per_GPa": 4.0, "kinetic_energy_and_motion": "O 100%; stretches Sn–O"}, {"frequency_cm-1": 620, "symmetry": "Eg", "allowed_in": "Raman", "gruneisen_parameter": 1.38, "slope_cm-1_per_GPa": 5.2, "kinetic_energy_and_motion": "O 97%; stretches Sn–O and Zn–O"}, {"frequency_cm-1": 633, "symmetry": "Ag", "allowed_in": "Raman", "gruneisen_parameter": 1.28, "slope_cm-1_per_GPa": 4.9, "kinetic_energy_and_motion": "O 100%; stretches Sn–O and Zn–O"}], "bulk_modulus_GPa": 166, "percent_change_of_axes_for_1_percent_of_volume": {"a": 0.25, "c": 0.51}}, "ground_state": {"method": "r²SCAN", "program": "dft", "energy_above_hull_meV_per_atom": 55, "magnetic_order": "none"}, "notes_on_the_results": {"notes": ["A separate calculation of its harmonic spectrum, by frozen waves, found no imaginary mode at its own wavevectors.", "The remaining notes are on the crystal's structure and ground state.", "Another structure of this formula, one from the Materials Project in space group R3c, lies 23 meV per atom below the crystal."]}, "run_times": {"this_property": ["r²SCAN relaxation in a fixed cell, 5 runs (10 atoms, 7×7×7 k-mesh): from 6 s (1 step) to 10 s (4 steps) on 16 vCPUs, summing to 42 s.", "r²SCAN DFPT Γ-point phonons with their ground state, 3 runs (10 atoms, 5×5×5 k-mesh): 13 to 19 s each on 16 vCPUs (AMD EPYC), summing to 50 s.", "Together these used 25 vCPU-minutes."]}}